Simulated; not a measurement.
{"formula": "Mg2TiIr2", "space_group": "Cmmm", "property": "Bader charges", "method": {"name": "r²SCAN, with Bader's analysis of the density", "program": "our DFT code", "known_error": "In our tests on over 100 crystals, our DFT code's and VASP's mean charges of an element differed by 0.01 e in the median, and by about 0.3 e at most, in perchlorates, where our DFT code's match a calculation with all the electrons."}, "notes": ["A Bader charge is not an oxidation state: in a salt it's usually smaller, and in an alloy it also counts how the atoms share the space.", "Our own script averages the atoms' charges, and gives any maximum of the density on a bond between two like atoms of a non-metal or metalloid to those atoms.", "Electrons between the atoms, as in an electride, count as an atom's unless the density has a maximum there.", "The values leave out spin–orbit coupling."], "values": {"mean_charges_e": {"Mg": 1.31, "Ti": 1.61, "Ir": -2.11}, "mean_basin_volumes_Å3": {"Mg": 10.1, "Ti": 8.3, "Ir": 28.7}}, "structure": {"cell": {"a": 3.033, "b": 18.791, "c": 3.02}, "sites": [["Mg", "4i", 0, 0.1717, 0], ["Ti", "2a", 0, 0, 0], ["Ir", "4j", 0, 0.4185, 0.5]], "relaxed_in": "r²SCAN", "starting_structure": "a calculated one from the Alexandria database"}, "ground_state": {"method": "r²SCAN", "program": "our DFT code", "energy_above_hull_meV_per_atom": 54, "magnetic_order": "none"}, "run_times": {"this_property": ["Our DFT code, r²SCAN single point with Bader charges (5 atoms, 1,040 k-points): 18 s on 4 vCPUs (AMD EPYC)."]}}